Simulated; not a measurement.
{"formula": "Sr2PtCu3Ge4", "space_group": "P-4m2", "property": "relaxed structure and formation energy", "method": {"name": "r²SCAN", "program": "dft", "known_error": "On alloys and other crystals with few anions or none in our tests, it missed measured formation enthalpies by 0.05 eV per atom and volumes by 1.5% on average. Its competing phases and elements may have used any of our builds. Put on one zero, their energies agreed within 0.13 meV per atom in nine of ten, but about one magnetic run in fifty ended in another state."}, "notes": ["A learned potential took the relaxation's first steps, and DFT finished it. No distortion of lower symmetry was looked for, except any that an order of spins or orbitals brings, so the crystal may be unstable against one.", "The values with spin–orbit coupling rest on a further run, with no atom moved. All the others leave it out.", "The hull is built from a list of measured and predicted phases of these elements, in the same method. Most of those were relaxed by a learned potential and then loosely by DFT, which in a few left the potential's cell as it was.", "In our tests the cohesive energies of 22 transition metals missed by 0.4 eV per atom on average, and a compound carries its elements' errors in proportion.", "The states at the Fermi level are averaged over about 0.1 eV.", "A label such as Cu1 counts that element's sites, in the structure's order.", "The formation energy is relative to fcc Sr (ferromagnetic in r²SCAN, unlike the real metal; the moments lower that metal by about 8 meV per Sr atom), fcc Pt, fcc Cu and diamond Ge.", "Our list of phases has no other structure of this formula, so none was compared."], "structure": {"cell": {"a": 4.297, "c": 10.164}, "sites": [["Sr", "2g", 0, 0.5, 0.2515], ["Pt", "1a", 0, 0, 0], ["Cu", "1b", 0.5, 0.5, 0], ["Cu", "2g", 0, 0.5, 0.6266], ["Ge", "1c", 0.5, 0.5, 0.5], ["Ge", "1d", 0, 0, 0.5], ["Ge", "2g", 0, 0.5, 0.872]], "relaxed_in": "r²SCAN", "before_relaxation": {"source": "a calculated one from the Alexandria database", "space_group": "P-4m2", "cell": {"a": 4.342, "c": 10.238}, "sites": [["Sr", "2g", 0, 0.5, 0.2497], ["Pt", "1a", 0, 0, 0], ["Cu", "1b", 0.5, 0.5, 0], ["Cu", "2g", 0, 0.5, 0.6272], ["Ge", "1c", 0.5, 0.5, 0.5], ["Ge", "1d", 0, 0, 0.5], ["Ge", "2g", 0, 0.5, 0.872]]}}, "values": {"formation_energy_eV_per_atom": -0.473, "energy_above_hull_meV_per_atom": 45, "cohesive_energy_eV_per_atom": 4.12, "band_gap_eV": 0.0, "states_at_fermi_level_per_eV_per_atom": 0.44, "unenhanced_sommerfeld_coefficient_mJ_per_K2_per_mol_of_atoms": 1.04, "density_g_per_cm3": 7.54, "volume_Å3_per_atom": 18.76, "magnetic_order": "none", "formation_energy_with_spin_orbit_eV_per_atom": -0.469, "band_gap_with_spin_orbit_eV": 0.0, "states_at_fermi_level_with_spin_orbit_per_eV_per_atom": 0.44, "dimensions_of_bonding": 3, "is_polar": false, "nearest_neighbours_Å": {"Cu–Ge": 2.49, "Pt–Ge": 2.51, "Sr–Cu": 3.28}, "neighbours": {"Sr": "6 Cu (4 at 3.28 and 2 at 3.34 Å), 8 Ge (4 at 3.29 and 4 at 3.32 Å) and 2 Pt at 3.34 Å [1 more Ge at 3.86 Å]", "Pt": "4 Ge at 2.51 Å, 4 Cu at 3.04 Å and 4 Sr at 3.34 Å", "Cu1": "4 Ge at 2.51 Å, 4 Pt at 3.04 Å and 4 Sr at 3.34 Å", "Cu2": "5 Ge (1 at 2.49 and 4 at 2.50 Å) and 4 Sr at 3.28 Å", "Ge1 and Ge2": "4 Cu at 2.50 Å, 4 Ge at 3.04 Å and 4 Sr at 3.32 Å", "Ge3": "3 Cu (1 at 2.49 and 2 at 2.51 Å), 2 Pt at 2.51 Å and 4 Sr at 3.29 Å [1 more Sr at 3.86 Å]"}, "shortest_distances_of_other_pairs_Å": {"Cu–Cu": 3.98}, "lowest_mixture_of_other_formulas": [{"formula": "SrCu2Ge2", "space_group": "I4/mmm", "share_of_atoms": 0.5, "formation_energy_eV_per_atom": -0.403, "structure_is_from": "the Materials Project"}, {"formula": "SrPtGe2", "space_group": "Cmcm", "share_of_atoms": 0.4, "formation_energy_eV_per_atom": -0.79, "structure_is_by_analogy": true}, {"formula": "Cu", "share_of_atoms": 0.1}], "energy_above_that_mixture_meV_per_atom": 45}, "notes_on_the_results": {"notes": ["No lower state came from starting with parallel spins."]}, "run_times": {"relaxation_and_ground_state": ["The learned potential PET-MAD, first guess at the structure, which DFT may not use (10 atoms): 11 s on 4 vCPUs (AMD EPYC).", "r²SCAN single point, 5 runs (10 atoms): from 13 s (192 k-points, light settings) to 32 s (486 k-points) on 4 vCPUs, summing to 1.8 min.", "r²SCAN relaxation (10 atoms, 196 k-points, 5 steps): 26 s on 4 vCPUs (Intel Xeon).", "r²SCAN single point with band energies (10 atoms, 256 k-points, bands at 126 k-points): 16 s on 16 vCPUs (AMD EPYC).", "r²SCAN single point with density of states (10 atoms, 147 k-points, 1,176-point k-mesh for the density of states): 39 s on 4 vCPUs (AMD EPYC).", "r²SCAN+SOC single point with density of states (10 atoms, 147 k-points, 1,176-point k-mesh for the density of states): 40 s on 16 vCPUs (AMD EPYC).", "Together these used 27 vCPU-minutes."]}}